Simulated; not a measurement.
{"formula": "CaFeAl11", "space_group": "C2/m", "property": "orbital make-up of the electronic states", "method": {"name": "r²SCAN, with Löwdin's projections of the states", "program": "our DFT code", "known_error": "In our tests on 61 crystals, our DFT code and VASP agreed within 0.05 eV on a centre and 1 point on a share nine times in ten, but another choice of orbitals often changes a share by 10 to 60% of itself, and typically moves a centre by 0.1 eV, or by 0.3 for an early metal's d and 0.7 for a metal's p."}, "notes": ["Our DFT code projects the states on free atoms' orbitals, made orthogonal by Löwdin's method, and our own script averages over energy, so counts and shares are approximate.", "A shell's centre is the mean energy of the middle 80% of its filled states, over all its element's atoms, and its marks are the means around their 10% and 90% points. Its count includes its share of the bonds, so a formally empty shell has one too.", "Energies are from the Fermi level, and states are counted down to −12 eV, or −17 for Al 3p. A shell may have gaps between its marks, so its centre is a mean and needn't be a level. Weight in a distant band can pull a mark far out, and the centre too.", "Densities of states are of both spins, and are converged to about 5%, except beside narrow peaks and in dips. Those at the Fermi level are averaged over about 0.1 eV, so beside a steep edge they take in its tail.", "The rest of the states lies in shells that aren't named, such as most elements' outer s, or in no orbital, as between the atoms. Most metals' empty p shells aren't projected on, so their neighbours' counts and shares take in part of that weight.", "The empty d shell of Ca is projected on for the shares, and not for the counts.", "The d shell of Ca is wide enough to take in part of the neighbours' states, so its weight at the Fermi level can be too high.", "The remaining notes are on the crystal's structure and ground state.", "r²SCAN puts the magnetic metals Cr, Fe and Co too low in energy beside many of their compounds, so one that has been made can seem unstable, most of all where that element is among its competing phases.", "r²SCAN can give a metal moments that are too large, or that the real one lacks, and can choose the wrong order."], "structure": {"cell": {"a": 5.169, "b": 12.715, "c": 7.039, "beta": 110.33}, "sites": [["Ca", "2a", 0, 0, 0], ["Fe", "2d", 0, 0.5, 0.5], ["Al", "2c", 0, 0, 0.5], ["Al", "4e", 0.25, 0.25, 0], ["Al", "8j", 0.1042, 0.3919, 0.2288], ["Al", "8j", 0.1894, 0.1729, 0.3603]], "relaxed_in": "r²SCAN", "starting_structure": "a calculated one from the Alexandria database"}, "values": {"filled_shells": {"Fe 3d": {"electrons_per_atom": 7.0, "centre_eV": -2.24, "lower_mark_eV": -4.0, "upper_mark_eV": -0.6}, "Al 3p": {"electrons_per_atom": 2.2, "centre_eV": -4.22, "lower_mark_eV": -8.6, "upper_mark_eV": -0.9}}, "states_at_the_fermi_level_per_eV_per_atom": 0.41, "mean_states_per_eV_per_atom_in_ranges_from_the_fermi_level": {"−1.5 to 0 eV": 0.42, "−0.3 to 0 eV": 0.37, "0 to 0.3 eV": 0.41, "0 to 1.5 eV": 0.45}, "shares_at_the_fermi_level_percent": {"Al 3p": 48, "Fe 3d": 19, "Ca 3d": 6, "the rest": 27}, "states_at_the_fermi_level_per_eV_per_atom_of_its_element": {"Ca 3d": 0.29, "Fe 3d": 1.01, "Al 3p": 0.23}}, "ground_state": {"method": "r²SCAN", "program": "our DFT code", "energy_above_hull_meV_per_atom": 39, "magnetic_order": "antiferromagnetic"}, "notes_on_the_results": {"notes": ["Within 1.5 eV of the Fermi level the density of states, per eV and atom and averaged over about 0.1 eV, is highest (0.51) at +1.15 eV. Within 1.5 eV of the Fermi level it is lowest (0.37) at −0.15 eV."]}, "run_times": {"this_property": ["Our DFT code, r²SCAN single point with density of states, 2 runs (26 atoms, 112 k-points, 637-point k-mesh for the density of states, spin-polarised): 78 to 81 s each on 16 vCPUs (AMD EPYC).", "Of these, the runs added for the analysis of the shells (methods run: r²SCAN) used 21 vCPU-minutes.", "Of these, the runs added for the analysis of the Fermi level (methods run: r²SCAN) used 22 vCPU-minutes.", "A calculation may also rest on runs that weren't added for it."]}}